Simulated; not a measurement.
{"material": "amorphous WO₃", "defect": "interstitial Ti", "method": "These results are calculated by density functional theory, in the hybrid HSE06 unless a key names another functional. The film is modelled by 6 periodic cells, with no surface, which were chosen from 7 for a low energy and a wide gap. First the learned potential PET-MAD-S 1.6 quenched them from the melt at about 70 K/ps, with springs to keep hot anions from pairing. r²SCAN then aged each by keeping whichever of over 100 local disturbances lowered it, and r²SCAN+rVV10 relaxed it to zero stress. Plain r²SCAN then relaxed its atoms once more. Each site is a random hollow of a cell. The film only relaxes about the defect, and isn't melted or annealed with it, so an impurity that was there during growth may be bonded otherwise. The search can move the defect by a bond or more, and to another place at each charge. Our plane-wave PAW DFT code relaxed each charge at fixed volume and spin, first in r²SCAN (500 eV) from distorted starts and from the neighbouring charges' structures, and then in HSE06 (450 eV) from the best of those, at Γ. Spin–orbit coupling and zero-point motion are left out. Charged cells have Kumagai and Oba's correction, and vertical levels that of Gake et al., both in our own code, with the film's dielectric constants from perturbation theory in r²SCAN, at Γ in one to three of its cells.", "known_error": "In our tests, mostly on vacancies, H and main-group guests in oxides and nitrides, a site's thermodynamic level in HSE06 moved by 0.05 eV in VASP at the same structures (root mean square), by 0.2 in a cell four times as large, and by 0.2 with 60% more starts, which moved a mean of six sites by 0.1. Most hardly moved, and a few by 1 eV or more. Those starts moved HSE06's vertical levels by 0.4 eV, and formation energies in both HSE06 and r²SCAN by 0.2, apart from two sites in Si₃N₄. Where we compared them, HSE06's gaps of such cells lay from about 1.5 eV under measured ones (SiO₂ and AlN) to about 1 over (Nb₂O₅), so whether a level near an edge is in a real film's gap isn't settled.", "check_against_measurements": "In HSE06, eleven vertical levels in amorphous oxides were 0.9 eV from measured absorption, photoemission and detrapping energies (root mean square), which misses our bar of 0.6, though an absorption also has the attraction that these leave out. The error in a change was 1.2 eV, against 2.1 for predicting none. HSE06's thermodynamic levels in two silicate glasses failed against redox potentials in melts: under 80% of pairs were in order, and changes were worse than predicting none. A melt compensates each charge and these cells don't, and the errors follow the defect's charge, by about 1 eV for each unit.", "warnings": [], "definitions": "A level is the Fermi level at which two relaxed charges are equal in energy, whatever barrier lies between them. A vertical level keeps the atoms of its first charge, and has no attraction between electron and hole. Each method's edges are its own highest filled and lowest empty levels of the same cell with nothing added. They can be tail states, and they and the film's own traps can lie on the miscoordinated atoms that a fast quench leaves. U is the level at which a charge gains an electron less that at which it loses one. It is given only at sites where every carrier is on or beside the defect, and the spin on the Ti changes in both steps with no bond between anions made or broken, so its mean needn't be the difference of the mean levels. A carrier counts as spread if under about half of it lies in a sphere of 15 atoms' volume. So small a cell can't hold a shallow, hydrogen-like state. A state with no unpaired electron is spin-restricted. Each method has its own state of each charge, which is the lowest that it found, except that one with a spread carrier has to be 0.7 eV lower to count, and one with a carrier trapped elsewhere 0.5 eV. Charges that weren't tried can be lower, as the film itself can trap further carriers. A bond is any contact within 0.45 Å of the covalent radii's sum that no third atom bridges at over 80°. Formation energies have the Fermi level at the method's own valence edge, and exchange atoms with ω-Ti. They leave out what the glass itself gained, where undoing the defect shows a gain. If the Ti held all the change, its formal valence would be the charge. An atom's spin or share is that in its Voronoi cell.", "charges_tried": ["+4", "+3", "+2", "+1", "0"], "site": "4 of 6", "place_angstrom": [5.76, 9.09, 4.68], "the_host_cells_atoms_by_number_of_bonds_in_r2scan": {"O": {"1": 19, "2": 57, "3": 5}, "W": {"4": 2, "5": 10, "6": 15}}, "structure_before_relaxing_made_from_the_r2scan_host": {"lattice_angstrom": [[11.431, 1.325, -2.055], [1.124, 13.928, 0.415], [-1.978, 0.511, 13.514]], "positions_angstrom": {"O1": [3.2, 6.25, 3.5], "O2": [7.05, 8.84, 0.23], "O3": [9.49, 2.51, 4.41], "O4": [0.54, 2.2, 6.27], "O5": [6.34, 2.39, -1.17], "O6": [10.69, 13.88, 4.27], "O7": [8.64, 14.05, 0.04], "O8": [5.62, 5.25, 11.25], "O9": [0.98, 9.41, 4.62], "O10": [8.27, 1.35, 2.01], "O11": [3.56, 6.27, 8.43], "O12": [8.55, 11.13, 5.32], "O13": [7.26, 13.14, 9.06], "O14": [10.4, 10.38, 7.37], "O15": [6.37, 2.67, 10.23], "O16": [5.33, 1.61, 7.97], "O17": [4.33, 9.61, 0.04], "O18": [4.48, 1.86, 2.09], "O19": [3.82, 9.11, 11.07], "O20": [3.67, 11.25, 3.36], "O21": [5.76, 5.22, 2.84], "O22": [-1.03, 11.6, 11.12], "O23": [11.24, 13.14, 6.63], "O24": [1.69, 2.3, 2.77], "O25": [0.17, 7.89, 0.88], "O26": [0.58, 6.69, 4.61], "O27": [1.44, 10.35, 10.63], "O28": [2.45, 7.39, 6.14], "O29": [1.41, 13.64, 7.34], "O30": [6.01, 12.01, 4.44], "O31": [4.66, 12.46, 0.79], "O32": [6.53, 11.62, 7.15], "O33": [4.87, 10.56, 9.06], "O34": [4.22, 13.76, 3.25], "O35": [3.7, 3.9, 9.62], "O36": [6.01, 10.63, 2.2], "O37": [5.68, 4.47, 7.84], "O38": [2.9, 1.15, 5.2], "O39": [2.17, 9.23, 2.4], "O40": [11.5, 11.4, 4.9], "O41": [1.48, 4.35, 5.12], "O42": [3.83, 5.21, 6.0], "O43": [-1.5, 8.32, 5.34], "O44": [10.07, 16.51, 0.05], "O45": [10.23, 1.67, 7.07], "O46": [4.93, 12.65, 12.96], "O47": [3.14, -0.08, 7.71], "O48": [6.78, 2.59, 3.75], "O49": [1.82, 11.63, 5.4], "O50": [3.94, 4.29, 1.57], "O51": [3.28, 2.9, 7.21], "O52": [2.55, 8.77, 8.72], "O53": [7.66, 11.94, 13.48], "O54": [3.45, 11.89, 10.87], "O55": [3.1, 14.53, 11.92], "O56": [1.32, 12.4, 12.23], "O57": [5.68, 14.54, 10.8], "O58": [2.41, 15.31, 9.29], "O59": [2.36, 11.25, 8.11], "O60": [0.99, 11.76, 2.71], "O61": [1.59, 10.38, 0.25], "O62": [7.95, 1.19, 8.62], "O63": [6.45, 11.77, 10.97], "O64": [7.92, 1.33, 5.91], "O65": [0.25, 7.52, 7.42], "O66": [6.55, 3.11, 1.23], "O67": [6.94, -0.07, 11.0], "O68": [8.9, 12.85, 7.01], "O69": [6.73, 13.31, 2.24], "O70": [5.19, 7.74, 2.18], "O71": [1.44, 5.14, 7.63], "O72": [2.03, 8.49, -1.16], "O73": [3.29, 6.58, 13.56], "O74": [4.15, 3.15, 4.1], "O75": [2.82, 6.93, 0.98], "O76": [1.2, 6.7, 9.9], "O77": [-1.05, 4.84, 6.06], "O78": [6.34, 14.09, 6.29], "O79": [-0.59, 3.18, 8.2], "O80": [7.76, 10.2, 9.12], "O81": [8.13, 13.72, 4.56], "W82": [-0.1, 1.39, 7.91], "W83": [6.54, 11.37, 9.06], "W84": [9.46, 15.22, 4.28], "W85": [5.48, 3.41, 2.76], "W86": [1.13, 11.89, 7.05], "W87": [3.16, 12.92, 12.4], "W88": [1.75, 8.44, 0.72], "W89": [5.01, 3.72, 10.87], "W90": [3.12, 1.65, 3.37], "W91": [6.05, 0.86, 9.54], "W92": [7.59, 1.82, 0.3], "W93": [2.4, 5.95, 5.01], "W94": [10.13, 11.55, 6.18], "W95": [0.28, 10.89, 12.04], "W96": [0.15, 8.14, 5.63], "W97": [5.65, 9.17, 1.14], "W98": [1.84, 7.11, 8.4], "W99": [6.77, 12.91, 12.43], "W100": [3.19, 10.18, 9.94], "W101": [3.9, 1.12, 6.79], "W102": [1.99, 10.71, 3.57], "W103": [5.31, 12.41, 2.5], "W104": [9.91, 14.45, 7.63], "W105": [0.3, 4.03, 6.68], "W106": [4.0, 4.58, 7.75], "W107": [4.41, 6.02, 1.5], "W108": [7.2, 12.54, 5.62], "Ti109": [5.76, 9.09, 4.68]}}, "gap_in_hse06_ev": 3.85, "gap_in_r2scan_ev": 2.79, "levels": [{"charges": "+4/+3", "above_valence_edge_in_hse06_ev": 3.31, "below_conduction_edge_in_hse06_ev": 0.55, "above_valence_edge_in_r2scan_ev": 2.38}, {"charges": "+3/+2", "above_valence_edge_in_hse06_ev": 2.93, "below_conduction_edge_in_hse06_ev": 0.92, "above_valence_edge_in_r2scan_ev": 2.69, "notes_on_hse06": ["Here a carrier lies mainly on the film's atoms beyond the defect's first neighbours at charge +2, in a trap that the film has anyway or that the defect made."]}, {"charges": "+2/+1", "above_valence_edge_in_hse06_ev": 3.47, "below_conduction_edge_in_hse06_ev": 0.39, "above_valence_edge_in_r2scan_ev": 2.64, "notes_on_hse06": ["Here a carrier lies mainly on the film's atoms beyond the defect's first neighbours at charge +2 and +1, in a trap that the film has anyway or that the defect made."]}, {"charges": "+1/0", "above_valence_edge_in_hse06_ev": 3.55, "below_conduction_edge_in_hse06_ev": 0.3, "above_valence_edge_in_r2scan_ev": 2.8, "notes_on_hse06": ["Here a carrier lies mainly on the film's atoms beyond the defect's first neighbours at charge +1 and 0, in a trap that the film has anyway or that the defect made."]}, {"charges": "+4/+2", "above_valence_edge_in_hse06_ev": 3.12, "below_conduction_edge_in_hse06_ev": 0.73, "above_valence_edge_in_r2scan_ev": 2.53, "notes_on_hse06": ["Here a carrier lies mainly on the film's atoms beyond the defect's first neighbours at charge +2, in a trap that the film has anyway or that the defect made."]}], "vertical_levels": [{"from_charge": "+3", "to_charge": "+4", "above_valence_edge_in_hse06_ev": 1.84, "below_conduction_edge_in_hse06_ev": 2.01}], "states_in_hse06": [{"charge": "+4", "unpaired_electrons": 0, "lowest_of_the_charges_tried_at_fermi_levels": "below 3.12 eV", "formation_energy_in_r2scan_ev": -13.17, "correction_included_in_hse06_ev": 1.45, "bonds_of_the_added_Ti": "O at 1.76, O at 1.79, O at 1.83, O at 1.84 Å", "unpaired_electrons_tried_in_either_method": [0], "starts": {"HSE06": 2, "r²SCAN": 12}, "largest_force_ev_per_angstrom": 0.034, "relaxed_positions_of_atoms_that_moved_over_0.15_angstrom": {"O1": [2.81, 5.8, 3.12], "O2": [7.1, 9.22, 0.06], "O3": [9.68, 2.28, 4.32], "O4": [0.25, 2.39, 6.01], "O5": [6.53, 2.47, -1.24], "O6": [10.64, 13.67, 4.13], "O7": [9.06, 14.17, -0.09], "O8": [5.9, 5.25, 11.12], "O9": [0.2, 9.42, 4.47], "O14": [10.2, 10.28, 7.38], "O15": [6.59, 2.68, 10.12], "O16": [5.04, 1.46, 8.11], "O18": [4.17, 1.87, 2.08], "O19": [3.86, 9.05, 11.24], "O20": [3.42, 10.81, 3.59], "O21": [5.23, 5.04, 2.71], "O22": [-0.73, 11.83, 11.11], "O24": [1.36, 2.26, 3.25], "O25": [-0.09, 8.14, 0.51], "O26": [0.3, 6.67, 4.63], "O27": [1.61, 10.44, 10.72], "O28": [2.43, 7.76, 5.24], "O29": [1.4, 13.36, 7.14], "O30": [6.01, 11.85, 4.61], "O31": [4.76, 14.0, 0.03], "O33": [4.98, 10.38, 9.16], "O34": [4.09, 13.9, 3.14], "O35": [4.06, 3.94, 9.43], "O36": [5.45, 12.12, 1.9], "O37": [5.7, 4.47, 7.28], "O38": [2.72, 0.94, 5.37], "O39": [1.79, 9.11, 2.37], "O40": [11.41, 11.2, 4.96], "O41": [1.23, 4.62, 5.47], "O42": [3.55, 5.49, 5.91], "O43": [-1.74, 7.96, 5.86], "O44": [10.06, 16.69, 0.31], "O45": [10.41, 1.6, 6.87], "O46": [4.94, 13.05, 12.8], "O47": [3.48, -0.66, 7.87], "O49": [1.75, 11.16, 5.49], "O50": [3.65, 4.54, 0.56], "O51": [3.35, 2.99, 7.03], "O52": [2.62, 8.65, 8.92], "O53": [7.5, 12.0, 13.54], "O54": [3.6, 11.86, 10.78], "O55": [3.17, 14.53, 10.87], "O56": [1.62, 12.5, 12.37], "O57": [5.96, 14.62, 10.94], "O58": [2.87, 15.1, 8.22], "O59": [2.42, 11.07, 8.16], "O60": [0.8, 11.67, 2.86], "O61": [1.7, 10.5, 0.26], "O62": [7.99, 1.24, 8.46], "O64": [8.05, 1.3, 5.8], "O65": [0.64, 7.41, 7.36], "O66": [6.32, 2.99, 1.26], "O67": [7.15, -0.15, 10.92], "O69": [7.07, 14.28, 1.55], "O70": [5.69, 9.39, 2.52], "O71": [1.36, 5.04, 8.07], "O72": [2.0, 8.68, -1.26], "O73": [3.31, 7.44, 14.36], "O74": [3.99, 3.04, 4.07], "O75": [2.6, 7.04, 0.88], "O76": [1.28, 6.67, 10.24], "O77": [-1.17, 5.04, 6.8], "O78": [6.14, 14.07, 6.32], "O79": [-0.35, 2.81, 8.34], "W82": [0.0, 1.26, 7.4], "W84": [9.55, 15.02, 4.23], "W85": [5.45, 3.23, 2.82], "W86": [1.14, 11.58, 7.13], "W87": [3.31, 13.24, 11.91], "W88": [1.52, 8.57, 0.54], "W89": [5.26, 3.74, 10.76], "W90": [2.84, 1.59, 3.67], "W91": [6.29, 0.8, 9.57], "W93": [2.21, 6.08, 4.81], "W94": [9.99, 11.47, 6.21], "W95": [0.5, 11.06, 12.08], "W96": [-0.08, 8.07, 5.73], "W97": [5.65, 8.78, 0.79], "W98": [1.89, 6.95, 8.7], "W100": [3.32, 10.03, 10.0], "W101": [3.64, 0.86, 7.14], "W102": [1.57, 10.42, 3.66], "W103": [5.39, 13.96, 1.66], "W104": [10.07, 14.5, 7.55], "W105": [0.22, 4.13, 7.01], "W106": [4.05, 4.55, 7.54], "W107": [3.89, 5.88, 1.52], "W108": [7.14, 12.65, 5.78], "Ti109": [5.14, 10.99, 3.25]}}, {"charge": "+3", "unpaired_electrons": 1, "carriers": "on or beside the defect", "formation_energy_in_r2scan_ev": -10.79, "correction_included_in_hse06_ev": 1.0, "bonds_of_the_added_Ti": "O at 1.84, O at 1.90, O at 1.91, O at 1.93 Å", "atoms_with_most_spin": [{"atom": "Ti109", "spin": 0.82}], "other_minima": [{"uncorrected_energy_over_this_in_hse06_ev": -0.48, "unpaired_electrons": 1, "carriers": "some trapped elsewhere in the film"}, {"uncorrected_energy_over_this_in_hse06_ev": -0.14, "unpaired_electrons": 1, "carriers": "some trapped elsewhere in the film"}], "unpaired_electrons_tried_in_either_method": [1], "starts": {"HSE06": 3, "r²SCAN": 12}, "largest_force_ev_per_angstrom": 0.038, "relaxed_positions_of_atoms_that_moved_over_0.15_angstrom": {"O1": [2.82, 5.86, 3.1], "O2": [7.07, 9.26, -0.06], "O3": [9.7, 2.27, 4.34], "O4": [0.26, 2.37, 5.99], "O5": [6.54, 2.48, -1.24], "O6": [10.64, 13.66, 4.15], "O7": [9.12, 14.19, -0.11], "O8": [5.87, 5.26, 11.1], "O9": [0.19, 9.41, 4.49], "O14": [10.18, 10.28, 7.39], "O15": [6.59, 2.71, 10.1], "O16": [5.04, 1.49, 8.12], "O17": [4.23, 9.61, -0.12], "O18": [4.28, 1.83, 2.13], "O19": [3.8, 9.03, 11.26], "O20": [3.43, 10.57, 3.7], "O21": [5.22, 5.08, 2.67], "O22": [-0.71, 11.84, 11.12], "O24": [1.42, 2.23, 3.18], "O25": [-0.14, 8.07, 0.44], "O26": [0.3, 6.67, 4.63], "O27": [1.59, 10.44, 10.69], "O28": [2.42, 7.76, 5.24], "O29": [1.41, 13.34, 7.13], "O30": [5.99, 11.9, 4.64], "O31": [4.79, 13.9, 0.08], "O33": [4.97, 10.38, 9.19], "O34": [4.16, 13.89, 3.11], "O35": [4.03, 3.93, 9.42], "O36": [5.71, 12.12, 1.96], "O37": [5.68, 4.47, 7.28], "O38": [2.74, 0.95, 5.35], "O39": [1.67, 9.05, 2.34], "O40": [11.41, 11.19, 4.99], "O41": [1.25, 4.6, 5.41], "O42": [3.54, 5.5, 5.9], "O43": [-1.74, 7.96, 5.87], "O44": [10.07, 16.71, 0.33], "O45": [10.43, 1.6, 6.87], "O46": [4.98, 13.06, 12.79], "O47": [3.51, -0.65, 7.87], "O48": [6.74, 2.71, 3.85], "O49": [1.72, 11.15, 5.5], "O50": [3.6, 4.5, 0.56], "O51": [3.33, 2.99, 7.02], "O52": [2.62, 8.64, 8.9], "O54": [3.6, 11.84, 10.82], "O55": [3.18, 14.53, 10.89], "O56": [1.61, 12.51, 12.36], "O57": [5.99, 14.65, 10.95], "O58": [2.88, 15.08, 8.2], "O59": [2.43, 11.06, 8.17], "O60": [0.97, 11.69, 2.86], "O62": [8.01, 1.26, 8.47], "O64": [8.07, 1.3, 5.81], "O65": [0.65, 7.4, 7.36], "O66": [6.37, 3.05, 1.26], "O67": [7.17, -0.14, 10.88], "O69": [7.15, 14.37, 1.46], "O70": [5.64, 9.23, 2.31], "O71": [1.44, 5.02, 8.01], "O72": [1.97, 8.67, -1.27], "O73": [3.26, 7.39, 14.17], "O74": [3.98, 3.08, 4.05], "O75": [2.57, 7.02, 0.85], "O76": [1.29, 6.64, 10.21], "O77": [-1.12, 5.02, 6.78], "O78": [6.16, 14.1, 6.34], "O79": [-0.3, 2.81, 8.32], "W82": [0.0, 1.24, 7.39], "W84": [9.55, 15.01, 4.23], "W85": [5.47, 3.25, 2.81], "W86": [1.15, 11.57, 7.14], "W87": [3.32, 13.23, 11.94], "W88": [1.46, 8.54, 0.51], "W89": [5.24, 3.74, 10.75], "W90": [2.89, 1.58, 3.65], "W91": [6.3, 0.82, 9.55], "W93": [2.21, 6.09, 4.79], "W94": [9.99, 11.47, 6.24], "W95": [0.51, 11.05, 12.11], "W96": [-0.08, 8.07, 5.73], "W97": [5.6, 8.75, 0.58], "W98": [1.91, 6.94, 8.68], "W99": [6.85, 13.05, 12.39], "W100": [3.29, 10.03, 10.0], "W101": [3.66, 0.87, 7.12], "W102": [1.61, 10.37, 3.66], "W103": [5.5, 13.88, 1.69], "W104": [10.09, 14.5, 7.56], "W105": [0.27, 4.11, 6.97], "W106": [4.03, 4.56, 7.53], "W107": [3.89, 5.88, 1.47], "W108": [7.12, 12.66, 5.75], "Ti109": [5.19, 10.82, 3.25]}}, {"charge": "+2", "unpaired_electrons": 2, "carriers": "some trapped elsewhere in the film", "lowest_of_the_charges_tried_at_fermi_levels": "above 3.12 eV and below 3.47 eV", "formation_energy_in_r2scan_ev": -8.1, "correction_included_in_hse06_ev": 0.82, "bonds_of_the_added_Ti": "O at 1.77, O at 1.78, O at 1.79, O at 1.84 Å", "atoms_with_most_spin": [{"atom": "W107", "spin": 0.62, "from_the_added_atom_angstrom": 5.4, "bonds": "O at 1.68, O at 1.93, O at 1.93, O at 1.95, O at 2.03 Å"}, {"atom": "W108", "spin": 0.38, "from_the_added_atom_angstrom": 3.6, "bonds": "O at 1.85, O at 1.85, O at 1.85, O at 1.90, O at 2.00, O at 2.18 Å"}, {"atom": "W101", "spin": 0.32, "from_the_added_atom_angstrom": 5.7, "bonds": "O at 1.67, O at 1.83, O at 1.93, O at 1.97, O at 1.97 Å"}], "other_minima": [{"uncorrected_energy_over_this_in_hse06_ev": 0.23, "unpaired_electrons": 2}, {"uncorrected_energy_over_this_in_hse06_ev": 0.52, "unpaired_electrons": 2}, {"uncorrected_energy_over_this_in_hse06_ev": 0.64, "unpaired_electrons": 0}], "unpaired_electrons_tried_in_either_method": [0, 2], "starts": {"HSE06": 6, "r²SCAN": 21}, "largest_force_ev_per_angstrom": 0.037, "relaxed_positions_of_atoms_that_moved_over_0.15_angstrom": {"O1": [2.97, 6.25, 3.42], "O2": [7.09, 9.02, -0.07], "O4": [0.23, 2.39, 6.08], "O7": [9.02, 14.13, -0.04], "O8": [5.84, 5.16, 11.25], "O9": [0.45, 9.63, 4.54], "O10": [8.14, 1.4, 2.11], "O11": [3.3, 6.11, 8.35], "O12": [8.71, 10.98, 5.56], "O13": [7.34, 13.02, 9.13], "O14": [10.61, 10.43, 7.59], "O15": [6.54, 2.6, 10.25], "O16": [5.39, 1.46, 7.99], "O17": [4.29, 9.51, -0.07], "O18": [4.08, 1.83, 2.03], "O19": [3.8, 8.93, 11.04], "O20": [3.57, 10.85, 3.75], "O21": [5.36, 5.04, 2.86], "O22": [-0.66, 11.84, 11.16], "O24": [1.17, 2.12, 3.12], "O25": [-0.02, 8.16, 0.65], "O26": [0.38, 6.9, 4.59], "O27": [1.63, 10.41, 10.67], "O28": [2.26, 7.43, 6.12], "O30": [6.23, 11.49, 4.63], "O31": [4.77, 13.91, 0.07], "O32": [6.67, 11.49, 7.31], "O33": [4.99, 10.36, 9.11], "O34": [4.04, 13.87, 3.12], "O35": [4.01, 3.89, 9.5], "O36": [5.53, 12.08, 1.96], "O37": [5.71, 4.63, 7.48], "O38": [2.72, 1.08, 5.29], "O39": [1.9, 9.28, 2.43], "O41": [1.13, 4.55, 5.13], "O42": [3.56, 5.22, 5.92], "O43": [-1.77, 8.3, 5.48], "O44": [9.97, 16.67, 0.33], "O46": [5.0, 12.96, 12.83], "O48": [6.49, 2.5, 3.87], "O50": [3.49, 4.4, 1.05], "O51": [3.47, 2.86, 7.11], "O54": [3.66, 11.8, 10.73], "O55": [3.22, 14.49, 10.96], "O56": [1.72, 12.43, 12.39], "O57": [5.9, 14.52, 10.88], "O58": [2.36, 15.65, 8.9], "O60": [1.02, 11.89, 2.78], "O61": [1.78, 10.55, 0.29], "O65": [0.1, 7.62, 7.45], "O66": [6.28, 3.01, 1.26], "O67": [7.12, -0.21, 10.96], "O68": [9.01, 12.81, 7.14], "O69": [7.06, 14.29, 1.59], "O70": [5.72, 9.28, 2.44], "O71": [0.99, 5.24, 7.63], "O72": [2.0, 8.68, -1.2], "O73": [3.31, 7.37, 14.35], "O74": [3.73, 3.16, 3.88], "O75": [2.6, 7.11, 0.99], "O77": [-1.44, 5.03, 6.04], "O78": [6.17, 13.84, 6.28], "O79": [-0.94, 3.2, 8.07], "O80": [7.86, 10.09, 9.31], "O81": [8.13, 13.58, 4.67], "W82": [-0.21, 1.48, 7.67], "W83": [6.64, 11.23, 9.24], "W85": [5.34, 3.24, 2.79], "W87": [3.4, 13.13, 11.92], "W88": [1.59, 8.6, 0.64], "W89": [5.2, 3.66, 10.85], "W90": [2.7, 1.61, 3.55], "W91": [6.2, 0.77, 9.5], "W93": [2.16, 6.02, 5.0], "W94": [10.24, 11.51, 6.37], "W95": [0.55, 11.01, 12.12], "W96": [-0.11, 8.26, 5.68], "W97": [5.63, 8.67, 0.7], "W98": [1.67, 7.05, 8.4], "W99": [6.91, 12.98, 12.43], "W100": [3.27, 10.0, 9.87], "W101": [3.91, 0.96, 6.85], "W102": [1.72, 10.65, 3.65], "W103": [5.38, 13.91, 1.69], "W105": [-0.14, 4.18, 6.67], "W107": [3.89, 5.88, 1.74], "W108": [7.32, 12.39, 5.83], "Ti109": [5.29, 10.87, 3.26]}}, {"charge": "+1", "unpaired_electrons": 1, "carriers": "some trapped elsewhere in the film", "lowest_of_the_charges_tried_at_fermi_levels": "above 3.47 eV and below 3.55 eV", "formation_energy_in_r2scan_ev": -5.46, "correction_included_in_hse06_ev": 0.53, "bonds_of_the_added_Ti": "O at 1.76, O at 1.78, O at 1.80, O at 1.85 Å", "atoms_with_most_spin": [{"atom": "W107", "spin": -0.63, "from_the_added_atom_angstrom": 5.4, "bonds": "O at 1.68, O at 1.92, O at 1.93, O at 1.95, O at 2.04 Å"}, {"atom": "W108", "spin": 0.49, "from_the_added_atom_angstrom": 3.6, "bonds": "O at 1.85, O at 1.86, O at 1.86, O at 1.92, O at 2.00, O at 2.19 Å"}, {"atom": "W100", "spin": 0.47, "from_the_added_atom_angstrom": 7.0, "bonds": "O at 1.67, O at 1.94, O at 1.95, O at 1.99, O at 2.00, O at 2.32 Å"}, {"atom": "W101", "spin": 0.23, "from_the_added_atom_angstrom": 5.7, "bonds": "O at 1.67, O at 1.82, O at 1.91, O at 1.97, O at 1.98 Å"}], "trapped_pairs": [{"what": "a pair of electrons", "mainly_on": [{"atom": "W107", "share": 0.48, "from_the_added_atom_angstrom": 5.4, "bonds": "O at 1.68, O at 1.92, O at 1.93, O at 1.95, O at 2.04 Å"}]}], "other_minima": [{"uncorrected_energy_over_this_in_hse06_ev": 0.0, "unpaired_electrons": 3}, {"uncorrected_energy_over_this_in_hse06_ev": 0.24, "unpaired_electrons": 3}, {"uncorrected_energy_over_this_in_hse06_ev": 0.25, "unpaired_electrons": 1}], "unpaired_electrons_tried_in_either_method": [1, 3], "starts": {"HSE06": 4, "r²SCAN": 19}, "largest_force_ev_per_angstrom": 0.016, "relaxed_positions_of_atoms_that_moved_over_0.15_angstrom": {"O1": [2.92, 6.22, 3.41], "O2": [7.1, 8.96, -0.09], "O4": [0.24, 2.35, 6.09], "O7": [9.03, 14.17, -0.05], "O8": [5.78, 5.18, 11.2], "O9": [0.49, 9.62, 4.58], "O10": [8.15, 1.4, 2.12], "O11": [3.29, 6.1, 8.31], "O12": [8.76, 10.97, 5.57], "O14": [10.62, 10.42, 7.62], "O17": [4.31, 9.46, -0.09], "O18": [4.09, 1.83, 2.04], "O19": [3.73, 8.81, 11.04], "O20": [3.63, 10.84, 3.79], "O21": [5.34, 5.04, 2.88], "O22": [-0.67, 11.88, 11.19], "O24": [1.17, 2.1, 3.12], "O25": [-0.03, 8.22, 0.75], "O26": [0.33, 6.88, 4.58], "O27": [1.57, 10.42, 10.69], "O28": [2.21, 7.41, 6.1], "O30": [6.27, 11.46, 4.6], "O31": [4.79, 13.95, 0.07], "O32": [6.71, 11.45, 7.3], "O33": [5.06, 10.31, 9.17], "O34": [4.05, 13.85, 3.11], "O35": [3.95, 3.86, 9.48], "O36": [5.54, 12.08, 1.94], "O37": [5.67, 4.64, 7.47], "O38": [2.73, 1.05, 5.28], "O39": [1.95, 9.27, 2.49], "O41": [1.07, 4.51, 5.05], "O42": [3.5, 5.19, 5.89], "O43": [-1.77, 8.35, 5.46], "O44": [9.98, 16.7, 0.35], "O46": [5.0, 12.97, 12.86], "O48": [6.49, 2.51, 3.89], "O50": [3.46, 4.4, 1.05], "O51": [3.44, 2.84, 7.08], "O54": [3.69, 11.72, 10.83], "O55": [3.16, 14.38, 10.93], "O56": [1.71, 12.41, 12.49], "O57": [5.87, 14.55, 10.89], "O58": [2.34, 15.68, 8.94], "O60": [1.08, 11.89, 2.82], "O61": [1.83, 10.53, 0.33], "O63": [6.55, 11.73, 11.08], "O65": [0.04, 7.62, 7.44], "O66": [6.28, 3.02, 1.27], "O67": [7.11, -0.16, 10.95], "O68": [9.03, 12.8, 7.16], "O69": [7.08, 14.29, 1.6], "O70": [5.74, 9.26, 2.42], "O71": [0.96, 5.23, 7.54], "O72": [1.94, 8.68, -1.18], "O73": [3.32, 7.33, 14.36], "O74": [3.73, 3.15, 3.89], "O75": [2.62, 7.13, 1.01], "O77": [-1.49, 4.98, 5.99], "O78": [6.18, 13.82, 6.29], "O79": [-0.96, 3.19, 8.04], "O80": [7.89, 10.06, 9.36], "O81": [8.16, 13.57, 4.67], "W82": [-0.21, 1.48, 7.7], "W83": [6.66, 11.19, 9.23], "W84": [9.47, 15.05, 4.32], "W85": [5.34, 3.24, 2.8], "W87": [3.37, 13.08, 11.96], "W88": [1.59, 8.63, 0.68], "W89": [5.15, 3.67, 10.83], "W90": [2.71, 1.59, 3.55], "W91": [6.19, 0.76, 9.52], "W93": [2.1, 5.99, 4.99], "W94": [10.27, 11.5, 6.39], "W95": [0.55, 10.98, 12.09], "W96": [-0.12, 8.25, 5.68], "W97": [5.65, 8.63, 0.69], "W98": [1.66, 7.07, 8.38], "W100": [3.3, 9.98, 9.92], "W101": [3.94, 0.95, 6.85], "W102": [1.78, 10.65, 3.7], "W103": [5.4, 13.91, 1.69], "W105": [-0.17, 4.16, 6.62], "W106": [4.0, 4.51, 7.61], "W107": [3.87, 5.88, 1.75], "W108": [7.35, 12.37, 5.83], "Ti109": [5.33, 10.86, 3.25]}}, {"charge": "0", "unpaired_electrons": 2, "carriers": "some trapped elsewhere in the film", "lowest_of_the_charges_tried_at_fermi_levels": "above 3.55 eV", "formation_energy_in_r2scan_ev": -2.66, "bonds_of_the_added_Ti": "O at 1.76, O at 1.77, O at 1.80, O at 1.84 Å", "atoms_with_most_spin": [{"atom": "W107", "spin": 0.62, "from_the_added_atom_angstrom": 5.4, "bonds": "O at 1.69, O at 1.92, O at 1.93, O at 1.94, O at 2.04 Å"}, {"atom": "W82", "spin": -0.6, "from_the_added_atom_angstrom": 8.0, "bonds": "O at 1.67, O at 1.96, O at 1.99, O at 2.02, O at 2.05, O at 2.28 Å"}, {"atom": "W100", "spin": 0.49, "from_the_added_atom_angstrom": 7.0, "bonds": "O at 1.67, O at 1.94, O at 1.96, O at 2.00, O at 2.00, O at 2.30 Å"}, {"atom": "W108", "spin": 0.41, "from_the_added_atom_angstrom": 3.6, "bonds": "O at 1.85, O at 1.86, O at 1.87, O at 1.90, O at 2.01, O at 2.14 Å"}], "trapped_pairs": [{"what": "a pair of electrons", "mainly_on": [{"atom": "W82", "share": 0.46, "from_the_added_atom_angstrom": 8.0, "bonds": "O at 1.67, O at 1.96, O at 1.99, O at 2.02, O at 2.05, O at 2.28 Å"}]}], "other_minima": [{"uncorrected_energy_over_this_in_hse06_ev": 0.0, "unpaired_electrons": 4, "carriers": "some away from the defect"}, {"uncorrected_energy_over_this_in_hse06_ev": 0.27, "unpaired_electrons": 2}, {"uncorrected_energy_over_this_in_hse06_ev": 0.27, "unpaired_electrons": 4}], "unpaired_electrons_tried_in_either_method": [0, 2, 4], "starts": {"HSE06": 4, "r²SCAN": 18}, "largest_force_ev_per_angstrom": 0.03, "relaxed_positions_of_atoms_that_moved_over_0.15_angstrom": {"O1": [2.89, 6.29, 3.49], "O2": [7.09, 8.89, -0.07], "O4": [0.23, 2.36, 5.91], "O7": [9.03, 14.21, -0.08], "O8": [5.75, 5.19, 11.15], "O9": [0.46, 9.68, 4.53], "O10": [8.13, 1.42, 2.1], "O11": [3.24, 6.08, 8.26], "O12": [8.73, 10.95, 5.57], "O14": [10.61, 10.44, 7.63], "O17": [4.31, 9.43, -0.04], "O18": [4.08, 1.8, 2.02], "O19": [3.73, 8.79, 11.04], "O20": [3.66, 10.86, 3.79], "O21": [5.3, 5.02, 2.93], "O22": [-0.67, 11.89, 11.19], "O24": [1.16, 2.01, 3.06], "O25": [-0.04, 8.27, 0.81], "O26": [0.27, 6.91, 4.61], "O27": [1.56, 10.4, 10.71], "O28": [2.15, 7.51, 6.1], "O30": [6.29, 11.5, 4.6], "O31": [4.78, 13.95, 0.05], "O32": [6.68, 11.47, 7.29], "O33": [5.03, 10.31, 9.15], "O34": [4.09, 13.8, 3.11], "O35": [3.94, 3.85, 9.44], "O36": [5.57, 12.06, 1.91], "O37": [5.67, 4.68, 7.46], "O38": [2.7, 0.99, 5.27], "O39": [1.98, 9.31, 2.51], "O41": [1.09, 4.48, 4.76], "O42": [3.52, 5.21, 5.86], "O43": [-1.82, 8.43, 5.39], "O44": [9.95, 16.74, 0.35], "O45": [10.24, 1.83, 7.03], "O46": [4.99, 13.01, 12.82], "O48": [6.48, 2.5, 3.88], "O50": [3.37, 4.41, 1.17], "O51": [3.45, 2.85, 7.02], "O52": [2.38, 8.63, 8.72], "O53": [7.62, 12.08, 13.57], "O54": [3.67, 11.7, 10.82], "O55": [3.13, 14.37, 10.9], "O56": [1.71, 12.4, 12.5], "O57": [5.9, 14.57, 10.87], "O58": [2.37, 15.77, 8.89], "O60": [1.11, 11.94, 2.83], "O61": [1.83, 10.56, 0.34], "O65": [-0.06, 7.67, 7.4], "O66": [6.24, 3.03, 1.27], "O67": [7.12, -0.16, 10.92], "O68": [9.0, 12.8, 7.14], "O69": [7.09, 14.3, 1.57], "O70": [5.77, 9.26, 2.46], "O71": [1.04, 5.4, 7.0], "O72": [1.92, 8.69, -1.14], "O73": [3.27, 7.32, 14.45], "O74": [3.72, 3.08, 3.91], "O75": [2.58, 7.14, 1.05], "O76": [0.94, 6.47, 9.66], "O77": [-1.58, 4.76, 5.58], "O78": [6.2, 13.83, 6.28], "O79": [-0.88, 3.4, 7.88], "O80": [7.85, 10.07, 9.34], "O81": [8.17, 13.56, 4.65], "W82": [-0.17, 1.53, 7.64], "W83": [6.62, 11.2, 9.2], "W85": [5.31, 3.23, 2.81], "W86": [1.21, 11.88, 7.18], "W87": [3.36, 13.08, 11.93], "W88": [1.59, 8.66, 0.73], "W89": [5.13, 3.67, 10.79], "W90": [2.7, 1.54, 3.54], "W91": [6.21, 0.77, 9.46], "W93": [2.03, 5.98, 5.06], "W94": [10.24, 11.5, 6.39], "W95": [0.52, 10.98, 12.1], "W96": [-0.17, 8.32, 5.65], "W97": [5.64, 8.6, 0.74], "W98": [1.6, 7.07, 8.24], "W99": [6.89, 13.01, 12.38], "W100": [3.27, 9.96, 9.92], "W101": [3.92, 0.95, 6.83], "W102": [1.79, 10.7, 3.73], "W103": [5.41, 13.89, 1.67], "W104": [10.08, 14.54, 7.66], "W105": [-0.21, 4.12, 6.34], "W106": [4.0, 4.53, 7.55], "W107": [3.81, 5.89, 1.84], "W108": [7.36, 12.4, 5.83], "Ti109": [5.34, 10.87, 3.25]}}]}